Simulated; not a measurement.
{"formula": "FeF3", "space_group": "C2/m", "property": "refractive index and optical absorption", "method": {"name": "r²SCAN+U+rVV10 by independent particles, moved to HSE06's gap, without excitons, local fields, phonons or spin–orbit coupling", "program": "dft", "known_error": "We have no test on magnets, and in our tests on 54 other crystals with direct gaps over 1.2 eV, it missed the refractive index measured below the gap by 3% on average."}, "notes": ["In a magnet one shift for all transitions is crude, and those within an ion's own shell, which colour many such crystals, are missing. Local fields would lower the index and the absorption most for light polarised perpendicular to its layers. In our tests on four layered semiconductors, that index less the one within the layers was 0.2 to 0.6 too high, so a large birefringence may be half the real one, and a small one many times too small or of the wrong sign.", "The onsets share the error of HSE06's gap. In our tests on 44 magnetic insulators of 3d metals, HSE06 missed the measured gap, mostly an edge of absorption, by 0.7 eV on average, and was usually too wide.", "Coordinates of k are in the reciprocal axes of the conventional cell.", "The remaining notes are on the crystal's structure and ground state.", "In our tests on five chlorides and bromides, the gap in r²SCAN with a U was up to 1.5 eV too narrow. We have tested no fluoride, whose gap may be several eV too narrow.", "r²SCAN+U+rVV10 can choose the wrong magnetic order, or give one to a crystal that really has none."], "values": {"refractive_index_at_long_wavelengths": 1.55, "electronic_permittivity": 2.4, "refractive_index_at_589_nm": 1.57, "refractive_index_at_589_nm_by_polarisation": {"perpendicular to the ab plane": 1.52, "along a": 1.6, "along b": 1.6}, "birefringence_at_long_wavelengths": 0.075, "birefringence_at_589_nm": 0.081, "abbe_number": 36, "onset_of_direct_absorption_at_1_per_μm_eV": 5.18, "onset_above_band_gap_eV": 0.05, "onset_of_direct_absorption_at_10_per_μm_eV": 5.23, "direct_absorption_at_589_nm_per_μm": 0, "efficiency_of_an_ideal_solar_cell_0.5_μm_thick_by_direct_absorption_percent": 0.0}, "measured": ["Measured on FeF3 (rhombohedral, R-3c): refractive index 1.54 (single crystal, at 525 nm).", "Measured on FeF3 (R-3c): refractive index 1.541 (at 589 nm, in the basal plane)."], "structure": {"cell": {"a": 5.285, "b": 9.118, "c": 4.707, "beta": 111.55}, "sites": [["Fe", "4g", 0, 0.1664, 0], ["F", "4i", 0.1968, 0, 0.238], ["F", "8j", 0.2361, 0.1876, 0.7673]], "relaxed_in": "r²SCAN+U+rVV10 (U = 2.5 eV on Fe)", "starting_structure": "a calculated one from the Open Quantum Materials Database"}, "ground_state": {"method": "r²SCAN+U+rVV10", "program": "dft", "energy_above_hull_meV_per_atom": 120, "magnetic_order": "antiferromagnetic"}, "notes_on_the_results": {"notes": ["Every transition is moved up by 1.34 eV, which makes the least direct gap 5.18 eV, as in HSE06. The band gap in HSE06 is 5.13 eV, and without phonons nothing is absorbed between the two.", "The transition across r²SCAN+U+rVV10's least direct gap, at a point near k = (0.21, 0.04, −0.44), is weak: its Kane energy 2|p|²/m is 0.04 eV, as a mean over polarisations. No transition at that point up to 3.0 eV higher has a mean Kane energy of 1 eV. But absorption is strong just above that gap, so the transition across the least direct gap doesn't describe the edge.", "The polarisations' onsets lie close together: their spread, from where one reaches 1 per μm to where all do, is 0.04 eV.", "Up to 12 eV, the mean ε₂, smoothed by 0.1 eV, has 6 peaks, of which the lowest in energy and the most prominent are 1.0 at 5.3 eV, 2.9 at 6.5 eV, 2.6 at 7.6 eV and 2.6 at 8.8 eV.", "The remaining notes are on the crystal's structure and ground state.", "The crystal lies 120 meV per atom above another structure of this formula, a measured one (COD 1000476) in space group R-3c."]}, "run_times": {"this_property": ["HSE06 single point with band energies (8 atoms, 48 k-points, bands at 2 k-points, spin-polarised): 28 s on 16 vCPUs (Intel Xeon).", "r²SCAN+U+rVV10 single point with independent-particle optics (8 atoms, 336 k-points, 168-point k-mesh for the optics, 71 bands, k·p interpolation between the k-points, spin-polarised): 33 s on 16 vCPUs (Intel Xeon).", "r²SCAN+U+rVV10 single point with independent-particle optics (8 atoms, 336 k-points, 1 k-point for the optics, 25 empty bands, spin-polarised): 40 s on 16 vCPUs (Intel Xeon).", "Together these used 27 vCPU-minutes."]}}